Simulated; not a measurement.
{"formula": "ZnPtIrO6", "space_group": "P-31c", "property": "altermagnetism and spin splitting", "method": {"name": "r²SCAN", "program": "dft", "known_error": "Its classing of a given order agreed with a second analysis for all 137 antiferromagnets in our tests, so it is as sure as the calculated order and structure."}, "notes": ["These values belong to the calculated collinear order, which may well not be the real one, and another order would have others.", "The values leave out spin–orbit coupling.", "The remaining notes are on the crystal's structure and ground state.", "The ground state's band edges weren't searched for again with spin–orbit coupling, so its gap with that may be too wide. The ground state's two gaps alone don't show whether spin–orbit coupling has inverted the bands.", "With spin–orbit coupling a gap in r²SCAN is usually too narrow, unless the bands are inverted, so it needn't be nearer the real one than the gap without.", "The magnetic orders were compared without spin–orbit coupling, which is strong on Ir, and can change which is lowest.", "r²SCAN can choose the wrong magnetic order, or give one to a crystal that really has none."], "caution": "The crystal's structure or ground state is in some doubt; see the notes after the results.", "structure": {"cell": {"a": 5.116, "c": 8.757}, "sites": [["Zn", "2b", 0, 0, 0], ["Pt", "2c", "1/3", "2/3", 0.25], ["Ir", "2d", "2/3", "1/3", 0.25], ["O", "12i", 0.0088, 0.3548, 0.6299]], "relaxed_in": "r²SCAN", "starting_structure": "a calculated one from the Alexandria database"}, "values": {"is_altermagnet": false, "largest_spin_moment_within_a_sphere_μB": 0.96}, "ground_state": {"method": "r²SCAN", "program": "dft", "energy_above_hull_meV_per_atom": 95, "magnetic_order": "antiferromagnetic", "kind_of_order_is_decided_in_this_method": false}, "notes_on_the_results": {"notes": ["In the calculated order, spins are opposed in 2/3 of the Ir–Ir pairs at 5.12 Å and in 2/3 at 5.28 Å. The real crystal's pattern can be another.", "It isn't an altermagnet, since a translation takes one spin's atoms to the other's, which makes the two spins' bands the same at every k-point. None of the orders that were searched is one.", "The remaining notes are on the crystal's structure and ground state.", "The magnetic order is undecided, since the states that were compared may fill their orbitals differently.", "In its magnetic order, a distortion strains the crystal by up to 0.3%, which is averaged out in the structure that is given.", "Without a U, the gap in r²SCAN of a compound with moments on an open d shell can be several times too narrow."]}}